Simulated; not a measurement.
{"series": "AlN with n Be on cation sites and n O on anion sites, in a cell of 48 formula units, stress-free", "what_changes": "the number n", "about": "These values are gathered from the members' own records, and the series may have further members that aren't given here. A pair of members is compared in the methods that have both. The methods disagree on it if two put it in opposite orders, each by more than any stated margin, and it's otherwise too close to tell if one is within that margin. Signs are counted likewise. A percentage is null where the mean size is within the margin. Agreement between methods doesn't show that they're right.", "quantities": [{"quantity": "the rock salt phase's energy over the wurtzite phase's, in meV per formula unit", "methods_and_checks": ["DFT, from structures that the learned potential PET-MAD proposed. Each semilocal functional has its own relaxations, and any other method is a single point on those of r²SCAN+rVV10. Rock salt's cations are always quasi-random. The nearest checks against measurements follow, for r²SCAN+rVV10. The dopant's share past which rock salt is lower than wurtzite, against where it first appears in films: 33% off on 4 values (mark 25%). This missed our marks. It's 49% against 35 to 40% in AlScN, 37% against 58% in ZnMgO, and 19% against 30% in AlCrN."], "members": [{"member": "n = 0 (Al48N48)", "r²SCAN+rVV10": 300.9, "r²SCAN": 342.2, "PBEsol": 208.7, "LDA": 194.0, "HSE06": 290.4, "RPA@r²SCAN": 313.4}, {"member": "n = 1 (Al47BeN47O)", "r²SCAN+rVV10": 305.8, "r²SCAN": 346.9, "PBEsol": 213.9, "LDA": 199.1, "HSE06": 296.3}, {"member": "n = 2 (Al46Be2N46O2)", "r²SCAN+rVV10": 309.1, "r²SCAN": 349.7, "PBEsol": 218.0, "LDA": 203.1, "HSE06": 300.7}, {"member": "n = 4 (Al44Be4N44O4)", "r²SCAN+rVV10": 307.0, "r²SCAN": 346.8, "PBEsol": 217.8, "LDA": 202.4, "HSE06": 300.1}], "agreement": {"margin": 2.0, "all methods": {"on_each_member's_sign": {"agree": 4, "disagree": 0}, "on_each_pair's_order": {"agree": 4, "disagree": 0, "too_close_to_tell": 2}}, "r²SCAN against r²SCAN+rVV10": {"on_each_member's_sign": {"agree": 4, "disagree": 0}, "on_each_pair's_order": {"agree": 5, "disagree": 0, "too_close_to_tell": 1}, "mean_difference": 40.7, "mean_absolute_difference_as_percent_of_the_mean_size": 13.3, "mean_absolute_difference_in_changes_between_members_as_percent_of_their_mean_size": 19.4}, "PBEsol against r²SCAN+rVV10": {"on_each_member's_sign": {"agree": 4, "disagree": 0}, "on_each_pair's_order": {"agree": 4, "disagree": 0, "too_close_to_tell": 2}, "mean_difference": -91.1, "mean_absolute_difference_as_percent_of_the_mean_size": 29.8, "mean_absolute_difference_in_changes_between_members_as_percent_of_their_mean_size": 38.0}, "LDA against r²SCAN+rVV10": {"on_each_member's_sign": {"agree": 4, "disagree": 0}, "on_each_pair's_order": {"agree": 4, "disagree": 0, "too_close_to_tell": 2}, "mean_difference": -106.0, "mean_absolute_difference_as_percent_of_the_mean_size": 34.7, "mean_absolute_difference_in_changes_between_members_as_percent_of_their_mean_size": 29.5}, "HSE06 against r²SCAN+rVV10": {"on_each_member's_sign": {"agree": 4, "disagree": 0}, "on_each_pair's_order": {"agree": 4, "disagree": 0, "too_close_to_tell": 2}, "mean_difference": -8.83, "mean_absolute_difference_as_percent_of_the_mean_size": 2.9, "mean_absolute_difference_in_changes_between_members_as_percent_of_their_mean_size": 46.1}}}, {"quantity": "the wurtzite phase's gap, in eV", "methods_and_checks": ["DFT, from structures that the learned potential PET-MAD proposed. Each semilocal functional has its own relaxations, and any other method is a single point on those of r²SCAN+rVV10. The gap counts a defect's level. The nearest checks against measurements follow. The HSE06 gap, against AlScN, AlBN, AlYN and ZnMgO films: 12% off on 13 values (mark 10%); the changes are 39% off; 7 of 8 go the right way. This missed our marks."], "members": [{"member": "n = 0 (Al48N48)", "r²SCAN+rVV10": 4.89, "r²SCAN": 4.9, "PBEsol": 4.11, "LDA": 4.42, "HSE06": 5.63, "G₀W₀@r²SCAN": 6.42}, {"member": "n = 1 (Al47BeN47O)", "r²SCAN+rVV10": 4.86, "r²SCAN": 4.87, "PBEsol": 4.07, "LDA": 4.37, "HSE06": 5.6}, {"member": "n = 2 (Al46Be2N46O2)", "r²SCAN+rVV10": 4.83, "r²SCAN": 4.84, "PBEsol": 4.05, "LDA": 4.34, "HSE06": 5.57}, {"member": "n = 4 (Al44Be4N44O4)", "r²SCAN+rVV10": 4.8, "r²SCAN": 4.82, "PBEsol": 4.02, "LDA": 4.3, "HSE06": 5.56}], "agreement": {"margin": 0.03, "all methods": {"on_each_member's_sign": {"agree": 4, "disagree": 0}, "on_each_pair's_order": {"agree": 3, "disagree": 0, "too_close_to_tell": 3}}, "r²SCAN against r²SCAN+rVV10": {"on_each_member's_sign": {"agree": 4, "disagree": 0}, "on_each_pair's_order": {"agree": 3, "disagree": 0, "too_close_to_tell": 3}, "mean_difference": 0.0125, "mean_absolute_difference_as_percent_of_the_mean_size": 0.3, "mean_absolute_difference_in_changes_between_members_as_percent_of_their_mean_size": 10.0}, "PBEsol against r²SCAN+rVV10": {"on_each_member's_sign": {"agree": 4, "disagree": 0}, "on_each_pair's_order": {"agree": 3, "disagree": 0, "too_close_to_tell": 3}, "mean_difference": -0.782, "mean_absolute_difference_as_percent_of_the_mean_size": 16.2, "mean_absolute_difference_in_changes_between_members_as_percent_of_their_mean_size": 10.0}, "LDA against r²SCAN+rVV10": {"on_each_member's_sign": {"agree": 4, "disagree": 0}, "on_each_pair's_order": {"agree": 3, "disagree": 0, "too_close_to_tell": 3}, "mean_difference": -0.488, "mean_absolute_difference_as_percent_of_the_mean_size": 10.1, "mean_absolute_difference_in_changes_between_members_as_percent_of_their_mean_size": 30.0}, "HSE06 against r²SCAN+rVV10": {"on_each_member's_sign": {"agree": 4, "disagree": 0}, "on_each_pair's_order": {"agree": 3, "disagree": 0, "too_close_to_tell": 3}, "mean_difference": 0.745, "mean_absolute_difference_as_percent_of_the_mean_size": 15.4, "mean_absolute_difference_in_changes_between_members_as_percent_of_their_mean_size": 20.0}}}, {"quantity": "the barrier to uniform reversal by the layered hexagonal structure, in meV per formula unit", "methods_and_checks": ["DFT, from structures that the learned potential PET-MAD proposed. Each semilocal functional has its own relaxations, and any other method is a single point on those of r²SCAN+rVV10. A barrier is its top over the starting state, so it leaves out the larger climb from any lower structure on the way. Barriers have no measured values. The nearest checks against measurements follow, for r²SCAN+rVV10. The steepest slope of a uniform reversal's energy against its polarisation, in stress-free cells, against alloy films' coercive fields: 4.0 times as large on 9 values (mark 50%). This missed our marks. In clamped AlScN it's 6 times. Films switch by nuclei and moving walls. That slope's relative changes, against those of coercive fields: the changes are 39% off; 12 of 14 go the right way. This met our marks."], "members": [{"member": "n = 0 (Al48N48)", "r²SCAN+rVV10": 226.2, "r²SCAN": 234.8, "PBEsol": 194.5, "LDA": 194.1, "HSE06": 223.6, "RPA@r²SCAN": 243.0}, {"member": "n = 1 (Al47BeN47O)", "r²SCAN+rVV10": 225.8, "r²SCAN": 234.6, "PBEsol": 193.8, "LDA": 192.9, "HSE06": 223.7}, {"member": "n = 2 (Al46Be2N46O2)", "r²SCAN+rVV10": 227.1, "r²SCAN": 236.1, "PBEsol": 194.7, "LDA": 193.5, "HSE06": 225.6}, {"member": "n = 4 (Al44Be4N44O4)", "r²SCAN+rVV10": 220.6, "r²SCAN": 230.4, "PBEsol": 187.8, "LDA": 185.5, "HSE06": 220.1}], "agreement": {"margin": 2.0, "all methods": {"on_each_member's_sign": {"agree": 4, "disagree": 0}, "on_each_pair's_order": {"agree": 3, "disagree": 0, "too_close_to_tell": 3}}, "r²SCAN against r²SCAN+rVV10": {"on_each_member's_sign": {"agree": 4, "disagree": 0}, "on_each_pair's_order": {"agree": 3, "disagree": 0, "too_close_to_tell": 3}, "mean_difference": 9.05, "mean_absolute_difference_as_percent_of_the_mean_size": 4.0, "mean_absolute_difference_in_changes_between_members_as_percent_of_their_mean_size": 19.1}, "PBEsol against r²SCAN+rVV10": {"on_each_member's_sign": {"agree": 4, "disagree": 0}, "on_each_pair's_order": {"agree": 3, "disagree": 0, "too_close_to_tell": 3}, "mean_difference": -32.2, "mean_absolute_difference_as_percent_of_the_mean_size": 14.3, "mean_absolute_difference_in_changes_between_members_as_percent_of_their_mean_size": 18.6}, "LDA against r²SCAN+rVV10": {"on_each_member's_sign": {"agree": 4, "disagree": 0}, "on_each_pair's_order": {"agree": 3, "disagree": 0, "too_close_to_tell": 3}, "mean_difference": -33.4, "mean_absolute_difference_as_percent_of_the_mean_size": 14.9, "mean_absolute_difference_in_changes_between_members_as_percent_of_their_mean_size": 48.7}, "HSE06 against r²SCAN+rVV10": {"on_each_member's_sign": {"agree": 4, "disagree": 0}, "on_each_pair's_order": {"agree": 3, "disagree": 0, "too_close_to_tell": 3}, "mean_difference": -1.68, "mean_absolute_difference_as_percent_of_the_mean_size": 0.7, "mean_absolute_difference_in_changes_between_members_as_percent_of_their_mean_size": 34.7}}}, {"quantity": "the barrier on the lowest free path found, in meV per formula unit", "methods_and_checks": ["DFT, from structures that the learned potential PET-MAD proposed. Each semilocal functional has its own relaxations, and any other method is a single point on those of r²SCAN+rVV10. A barrier is its top over the starting state, so it leaves out the larger climb from any lower structure on the way. On a free path the rows of atoms needn't reverse in step, so its barrier depends on the cell's size. The main method is r²SCAN+rVV10. The other methods have only the saddle that is highest in the main one. Barriers have no measured values. The nearest checks against measurements follow, for r²SCAN+rVV10. The steepest slope of a uniform reversal's energy against its polarisation, in stress-free cells, against alloy films' coercive fields: 4.0 times as large on 9 values (mark 50%). This missed our marks. In clamped AlScN it's 6 times. Films switch by nuclei and moving walls. That slope's relative changes, against those of coercive fields: the changes are 39% off; 12 of 14 go the right way. This met our marks."], "members": [{"member": "n = 0 (Al48N48)", "r²SCAN+rVV10": 95.0, "r²SCAN": 91.4, "PBEsol": 92.5, "LDA": 96.0, "HSE06": 92.0}, {"member": "n = 1 (Al47BeN47O)", "r²SCAN+rVV10": 91.1, "r²SCAN": 87.6, "PBEsol": 88.9, "LDA": 92.4, "HSE06": 88.2}, {"member": "n = 2 (Al46Be2N46O2)", "r²SCAN+rVV10": 91.7, "r²SCAN": 88.2, "PBEsol": 89.4, "LDA": 92.8, "HSE06": 88.8}, {"member": "n = 4 (Al44Be4N44O4)", "r²SCAN+rVV10": 82.7, "r²SCAN": 79.3, "PBEsol": 80.3, "LDA": 83.3, "HSE06": 79.7}], "agreement": {"margin": 2.0, "all methods": {"on_each_member's_sign": {"agree": 4, "disagree": 0}, "on_each_pair's_order": {"agree": 5, "disagree": 0, "too_close_to_tell": 1}}, "r²SCAN against r²SCAN+rVV10": {"on_each_member's_sign": {"agree": 4, "disagree": 0}, "on_each_pair's_order": {"agree": 5, "disagree": 0, "too_close_to_tell": 1}, "mean_difference": -3.5, "mean_absolute_difference_as_percent_of_the_mean_size": 3.9, "mean_absolute_difference_in_changes_between_members_as_percent_of_their_mean_size": 1.6}, "PBEsol against r²SCAN+rVV10": {"on_each_member's_sign": {"agree": 4, "disagree": 0}, "on_each_pair's_order": {"agree": 5, "disagree": 0, "too_close_to_tell": 1}, "mean_difference": -2.35, "mean_absolute_difference_as_percent_of_the_mean_size": 2.6, "mean_absolute_difference_in_changes_between_members_as_percent_of_their_mean_size": 2.7}, "LDA against r²SCAN+rVV10": {"on_each_member's_sign": {"agree": 4, "disagree": 0}, "on_each_pair's_order": {"agree": 5, "disagree": 0, "too_close_to_tell": 1}, "mean_difference": 1.0, "mean_absolute_difference_as_percent_of_the_mean_size": 1.1, "mean_absolute_difference_in_changes_between_members_as_percent_of_their_mean_size": 5.9}, "HSE06 against r²SCAN+rVV10": {"on_each_member's_sign": {"agree": 4, "disagree": 0}, "on_each_pair's_order": {"agree": 5, "disagree": 0, "too_close_to_tell": 1}, "mean_difference": -2.95, "mean_absolute_difference_as_percent_of_the_mean_size": 3.3, "mean_absolute_difference_in_changes_between_members_as_percent_of_their_mean_size": 1.1}}}, {"quantity": "the polarisation that reverses by the layered hexagonal structure, in μC/cm²", "methods_and_checks": ["DFT, from structures that the learned potential PET-MAD proposed. Each semilocal functional has its own relaxations, and any other method is a single point on those of r²SCAN+rVV10. The nearest checks against measurements follow, for r²SCAN+rVV10. The polarisation, against the remanent one of AlScN, AlBN, AlYN, AlGdN, GaScN and ZnMgO films: 7% off on 15 values (mark 10%); the changes are 37% off; 6 of 6 go the right way. This met our marks."], "members": [{"member": "n = 0 (Al48N48)", "r²SCAN+rVV10": 135.0, "r²SCAN": 134.7, "PBEsol": 133.8, "LDA": 136.0}, {"member": "n = 1 (Al47BeN47O)", "r²SCAN+rVV10": 134.7, "r²SCAN": 134.4, "PBEsol": 133.5, "LDA": 135.6}, {"member": "n = 2 (Al46Be2N46O2)", "r²SCAN+rVV10": 134.4, "r²SCAN": 134.1, "PBEsol": 133.2, "LDA": 135.3}, {"member": "n = 4 (Al44Be4N44O4)", "r²SCAN+rVV10": 133.8, "r²SCAN": 133.6, "PBEsol": 132.7, "LDA": 134.8}], "agreement": {"margin": 0.3, "all methods": {"on_each_member's_sign": {"agree": 4, "disagree": 0}, "on_each_pair's_order": {"agree": 4, "disagree": 0, "too_close_to_tell": 2}}, "r²SCAN against r²SCAN+rVV10": {"on_each_member's_sign": {"agree": 4, "disagree": 0}, "on_each_pair's_order": {"agree": 4, "disagree": 0, "too_close_to_tell": 2}, "mean_difference": -0.275, "mean_absolute_difference_as_percent_of_the_mean_size": 0.2, "mean_absolute_difference_in_changes_between_members_as_percent_of_their_mean_size": 7.7}, "PBEsol against r²SCAN+rVV10": {"on_each_member's_sign": {"agree": 4, "disagree": 0}, "on_each_pair's_order": {"agree": 4, "disagree": 0, "too_close_to_tell": 2}, "mean_difference": -1.18, "mean_absolute_difference_as_percent_of_the_mean_size": 0.9, "mean_absolute_difference_in_changes_between_members_as_percent_of_their_mean_size": 7.7}, "LDA against r²SCAN+rVV10": {"on_each_member's_sign": {"agree": 4, "disagree": 0}, "on_each_pair's_order": {"agree": 4, "disagree": 0, "too_close_to_tell": 2}, "mean_difference": 0.95, "mean_absolute_difference_as_percent_of_the_mean_size": 0.7, "mean_absolute_difference_in_changes_between_members_as_percent_of_their_mean_size": 10.3}}}]}